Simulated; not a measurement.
{"formula": "Sr2LaGaO5", "space_group": "Fmmm", "property": "point defect", "of": {"defect": "Zr on La's site"}, "method": {"name": "HSE06 supercell at one k-point, with the atoms held where r²SCAN left them after a search in PBEsol, and corrected for its size", "program": "VASP 6.6.1, with our DFT code for the band gap and the permittivities, and pydefect 0.10.1 for the correction"}, "notes": ["Charges from +1 to −1 were calculated, in a supercell of 72 atoms whose images lie 9.7 Å apart. There, at one mean-value k-point, away from Γ, VASP relaxed twelve defect structures with PBEsol, and then, with r²SCAN, the best at each charge that the defect held. A relaxation stops, often at its first step in the second functional, once it is predicted to gain under 4 meV more in the first or 8 meV in the second, and that gain is counted. One that runs out of steps may have up to 50 meV left. The size correction (after Kumagai and Oba) uses a static permittivity of 36 to 53 by axis.", "VASP then ran HSE06 on four of the defect's structures and on the perfect cell, with the atoms held. Those are the states that were stable in r²SCAN or might become so, with any other spin that lay lowest in PBEsol but that neither of the two could hold, and the hybrid hasn't tested any other charge. The valence-band top is the perfect cell's highest level, moved by r²SCAN's step from its k-point to the true top, and the gap of 5.0 eV is HSE06's by our DFT code.", "Where Zr has a partly filled d or f shell, its levels are less sure, since its structures and spins come from semilocal functionals, and a hybrid too can misplace such a shell. Much of the conduction-band bottom lies on La, whose 4f levels r²SCAN misplaces, so the defect's levels are less sure than usual.", "Each charge's spin was chosen at a k-point that splits degenerate levels, and in PBEsol unless another came close there, so a higher one may be the true one. Only the nearest neighbours are listed, so longer bonds may be left out.", "The remaining notes are on the crystal's structure and ground state.", "The gap in r²SCAN is typically 20 to 30% too narrow, by our tests."], "caution": "Some of these results are doubtful; see the notes after them.", "structure": {"cell": {"a": 9.583, "b": 9.702, "c": 11.353}, "sites": [["Sr", "8f", 0.25, 0.25, 0.25], ["Sr", "8g", 0.1734, 0, 0], ["La", "8h", 0, 0.3208, 0], ["Ga", "8i", 0, 0, 0.2486], ["O", "8e", 0.25, 0.25, 0], ["O", "16m", 0, 0.1474, 0.1463], ["O", "16n", 0.1429, 0, 0.356]], "relaxed_in": "r²SCAN", "starting_structure": "a calculated one from the Materials Project"}, "values": {"host_band_gap_eV": 4.99, "stable_charges": [1, -1], "transition_levels": [{"charges": "+1/-1", "above_valence_band_eV": 3.99, "below_conduction_band_eV": 1.0}]}, "ground_state": {"method": "r²SCAN", "program": "our DFT code", "energy_above_hull_meV_per_atom": 4, "magnetic_order": "none"}, "notes_on_the_results": {"notes": ["As the Fermi level rises through the gap, the defect's charge goes from +1 to −1. (+1/−1) lies 3.99 eV above the valence-band top and 1.00 eV below the conduction-band bottom. It takes more than one electron at once (negative U), and there the charge 0 lies 0.39 eV higher.", "Counting from the valence-band top, the study from r²SCAN's energies, in the same gap, has (+1/0) at 3.83 eV; (0/−1) unsettled at 4.08 eV. That study's energy at a charge of 0 isn't plain r²SCAN's, whose self-interaction tends to spread a carrier. The trapped electron's energy is taken from its orbital, as calculated in the same structure without that carrier. Not all of that study's levels are settled.", "At a charge of +1, it has 6 O at 2.01 to 2.20 Å, where La had 8 O at 2.36 to 2.75 Å (of which 2 O are now 3.50 to 3.64 Å away), and lies 0.5 Å off the site, and one O atom has moved 0.8 Å towards the defect's site. At a charge of −1, it has 6 O at 2.01 to 2.21 Å, where La had 8 O at 2.36 to 2.75 Å (of which 2 O are now 3.50 to 3.58 Å away), and lies 0.5 Å off the site, and one O atom has moved 1.4 Å towards the defect's site.", "With self-interaction taken out, the study in r²SCAN traps an electron 1.15 eV from the conduction-band bottom, at a charge of 0. Methods can differ by half an eV or more on such a carrier, even on one structure.", "HSE06 often makes so wide a gap too narrow, by a few tenths of an eV or, in the widest, by over 2 eV, so levels may lie further from one edge or both than is given, and one just inside the true gap may be missed."], "on_the_method": {"known_error": "Twenty donors' levels were 0.13 eV from measured ones on average, but the eight deeper than 0.1 eV were 0.3 off and the worst 1.2."}}, "run_times": {"this_property": ["Our DFT code, r²SCAN single point (18 atoms, 32 k-points): 14 s on 4 vCPUs (Intel Xeon).", "Our DFT code, HSE06 single point with band energies (18 atoms, 3×3×3 k-mesh, bands at 2 k-points): 72 s on 16 vCPUs (Intel Xeon).", "Our DFT code, r²SCAN single point with band energies (18 atoms, 75 k-points, bands at 4 k-points): 26 s on 4 vCPUs (Intel Xeon).", "Our DFT code, r²SCAN DFPT Γ-point phonons, permittivity and Born charges with their ground state (18 atoms, 32 k-points, further k-points of its own for the field's response): 35 s on 16 vCPUs (AMD EPYC).", "pydefect, finite-size charge corrections, 17 runs: 2 to 3 s each on 4 vCPUs, summing to 38 s.", "Its runs, timed or not, include those on the perfect crystal, and the semilocal search for the defect's structures."]}}